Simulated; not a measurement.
{"formula": "Ca2Sn", "space_group": "Fm-3m", "property": "band gap under pressure", "method": {"name": "r²SCAN, from cells of slightly less and more volume with the shape and atoms relaxed, at 0 K", "program": "dft", "known_error": "In our tests of r²SCAN on nine mostly stiff crystals without moments, the gap's dE/d ln V was on average 1.0 eV from the measured one and its dE/dP 7 meV per GPa, though a soft crystal's error per GPa can be many times that."}, "notes": ["The slopes leave out spin–orbit coupling, which can change them.", "The remaining notes are on the crystal's structure and ground state.", "With spin–orbit coupling a gap in r²SCAN is usually too narrow, so it needn't be nearer the real one than the gap without."], "caution": "Some of these results are doubtful; see the notes after them.", "structure": {"cell": {"a": 7.544}, "sites": [["Ca", "8c", 0.25, 0.25, 0.25], ["Sn", "4a", 0, 0, 0]], "relaxed_in": "r²SCAN", "starting_structure": "a calculated one from the Alexandria database"}, "values": {"gap_slope_with_pressure_meV_per_GPa": -13.4, "gap_slope_with_log_volume_eV": 0.45, "least_direct_gap_slope_with_log_volume_eV": 1.04, "hydrostatic_bulk_modulus_GPa": 33.2}, "ground_state": {"method": "r²SCAN", "program": "dft", "energy_above_hull_meV_per_atom": 12, "band_gap_eV": 0.89, "band_gap_with_spin_orbit_eV": 0.79, "magnetic_order": "none"}, "notes_on_the_results": {"notes": ["With 2% less and more volume (steps of 0.02 in ln V), and the shape and atoms relaxed, the pressure changes by +0.69 and −0.64 GPa, which is a bulk modulus of 33.2 GPa.", "The r²SCAN gap changes by −10 meV when squeezed and by +8 meV when stretched, so dE/d ln V is 0.45 eV and dE/dP is −13.4 meV per GPa.", "The least direct gap changes by −22 meV when squeezed and by +19 meV when stretched, so its dE/d ln V is 1.04 eV and its dE/dP is −31.4 meV per GPa.", "A slope of under 1 eV in the volume is within the method's error, so even its sign is unsure.", "The remaining notes are on the crystal's structure and ground state.", "The crystal lies 12 meV per atom above another structure of this formula, one from the Materials Project in space group Pnma.", "At its size, the gap in r²SCAN is typically 20 to 40% too narrow, by our tests, and can be under half the real one."]}, "run_times": {"this_property": ["r²SCAN relaxation in a fixed cell, 3 runs (3 atoms, 7×7×7 k-mesh, 1 step): 5 to 6 s each on 4 vCPUs (AMD EPYC), summing to 16 s.", "r²SCAN single point with band energies, 3 runs (3 atoms, bands at 22 k-points): from 5 s (6×6×6 k-mesh) to 5 s (5×5×5 k-mesh) on 4 vCPUs (AMD EPYC), summing to 15 s.", "Together these used 2.1 vCPU-minutes."]}}